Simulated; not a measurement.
{"formula": "CaZrN2", "space_group": "R-3m", "property": "spin–orbit splittings at the band edges", "method": {"name": "r²SCAN with spin–orbit coupling", "program": "dft", "known_error": "In our tests on 11 semiconductors with no atom heavier than tellurium, r²SCAN's split-off energies were typically 5% under the measured ones (in Carrier and Wei, arXiv:cond-mat/0403409), while its gaps are usually too narrow, and its spin splittings have had only one test against measurement (Sakano et al., arXiv:1205.3005)."}, "notes": ["The bands, and so the gap, were made self-consistent with spin–orbit coupling, with no atom moved.", "The crystal has an inversion, which with time reversal keeps every level twofold, so no band's spins are split.", "Coordinates of k are in the reciprocal axes of the conventional cell."], "values": {"r²SCAN_gap_without_the_coupling_eV": 0.83, "r²SCAN_gap_with_the_coupling_eV": 0.81, "valence_top_at": "Γ", "conduction_bottom_at": "zone-boundary point k = (0, 0.5, 1)", "valence_spin_splitting_meV": 0, "valence_spin_splitting_coefficient_α_eV_Å": 0, "conduction_spin_splitting_meV": 0, "conduction_spin_splitting_coefficient_α_eV_Å": 0}, "structure": {"cell": {"a": 3.31, "c": 16.788}, "sites": [["Ca", "3a", 0, 0, 0], ["Zr", "3b", 0, 0, 0.5], ["N", "6c", 0, 0, 0.2383]], "relaxed_in": "r²SCAN", "starting_structure": "a calculated one from the Materials Project"}, "ground_state": {"method": "r²SCAN", "program": "dft", "energy_above_hull_meV_per_atom": 0, "magnetic_order": "none"}, "notes_on_the_results": {"notes": ["Without the coupling, the valence edge at Γ has three levels within 257 meV. With it, the second pair of levels there lies 35 meV lower than the first, and the third 276 meV lower. The closest fit to one threefold level has a split-off energy of 55 meV. That doesn't count as a value, since unrelated levels can fit an energy so far under their spread by chance.", "Without the coupling, the conduction edge isn't a threefold level that lies clear of the other bands, so it gets no split-off energy.", "The remaining notes are on the crystal's structure and ground state.", "At its size, the gap in r²SCAN is typically 20 to 40% too narrow, by our tests, and can be under half the real one."]}, "run_times": {"this_property": ["r²SCAN+SOC single point with band energies (4 atoms, 256 k-points, with a search for the band edges over many further k-points): 7 s on 4 vCPUs (AMD EPYC)."]}}